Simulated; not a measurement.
{"formula": "LiTlPtO4", "space_group": "Imma", "property": "refractive index and optical absorption", "method": {"name": "r²SCAN by independent particles, moved to HSE06's gap, without excitons, local fields, phonons or spin–orbit coupling", "program": "dft", "known_error": "In our tests on 54 crystals with direct gaps over 1.2 eV, it missed the refractive index measured below the gap by 3% on average, while Abbe numbers were about a quarter too high, and absorption near the edge was often only half the measured."}, "notes": ["If p, d or f levels of Tl and Pt form a band edge, spin–orbit coupling mixes them, which can brighten a weak or forbidden transition, though not one that parity forbids.", "If this gap lies between the filled and the empty d levels of Pt, excitations within that shell can absorb light far below it.", "The onsets share the error of HSE06's gap. We have no test on such crystals, and in our tests on nine compounds of Pd, Pt or Ir without moments, none an oxide, fluoride or chloride, HSE06 missed the measured gap by 0.3 eV on average, either way.", "The remaining notes are on the crystal's structure and ground state.", "In our tests on compounds of Rh, Ir, Pd, Pt or Au with oxygen or a halogen, the gap in r²SCAN was typically 30 to 50% narrower than HSE06's, which may itself be too wide."], "structure": {"cell": {"a": 6.187, "b": 6.661, "c": 9.19}, "sites": [["Li", "4e", 0, 0.25, 0.5849], ["Tl", "4a", 0, 0, 0], ["Pt", "4c", 0.25, 0.25, 0.25], ["O", "8h", 0, 0.052, 0.2491], ["O", "8i", 0.245, 0.25, 0.0309]], "relaxed_in": "r²SCAN", "starting_structure": "a calculated one from the Alexandria database"}, "values": {"refractive_index_at_long_wavelengths": 2.26, "electronic_permittivity": 5.1, "refractive_index_at_589_nm": 2.37, "refractive_index_at_589_nm_by_polarisation": {"along a": 2.43, "along b": 2.31, "along c": 2.38}, "birefringence_at_long_wavelengths": 0.111, "birefringence_at_589_nm": 0.119, "abbe_number": null, "onset_of_direct_absorption_at_1_per_μm_eV": 3.31, "onset_above_band_gap_eV": 0.79, "onset_of_direct_absorption_at_10_per_μm_eV": 3.66, "direct_absorption_at_589_nm_per_μm": 0, "efficiency_of_an_ideal_solar_cell_0.5_μm_thick_by_direct_absorption_percent": 2.2}, "ground_state": {"method": "r²SCAN", "program": "dft", "energy_above_hull_meV_per_atom": 71, "magnetic_order": "none"}, "notes_on_the_results": {"notes": ["Every transition is moved up by 0.92 eV, which makes the least direct gap 2.52 eV, as in HSE06. That is also its band gap.", "The transition across r²SCAN's least direct gap, at Γ, is forbidden or nearly so: its Kane energy 2|p|²/m is under 0.01 eV. The first transition at that point whose mean Kane energy is 1 eV or more lies 1.92 eV higher.", "Direct absorption that is under 1 per μm, but can still matter in a thick piece, begins at the least direct gap of 2.52 eV.", "The polarisations' onsets lie close together: their spread, from where one reaches 1 per μm to where all do, is 0.04 eV.", "Up to 10 eV, the mean ε₂, smoothed by 0.1 eV, has peaks of 6.7 at 5.6 eV, 6.8 at 6.3 eV and 6.4 at 7.2 eV.", "The mean index rises by 0.0995 from 656 to 486 nm, for an Abbe number of 13.8, which doesn't count, since the crystal absorbs at or near those wavelengths.", "Sunlight (AM1.5G) offers 6.0 mA/cm² above the band gap of 2.52 eV, of which a film 500 nm thick on a mirror, with no reflection at its front, absorbs 1.1. With only the radiative loss of a perfect absorber with that gap, a film's efficiency would be 2.2%."]}, "run_times": {"this_property": ["HSE06 single point with band energies (14 atoms, 48 k-points, bands at 3 k-points): 30 s on 16 vCPUs (Intel Xeon).", "r²SCAN single point with independent-particle optics (14 atoms, 108 k-points, 54-point k-mesh for the optics, 110 bands, k·p interpolation between the k-points): 72 s on 4 vCPUs (Intel Xeon).", "r²SCAN single point with independent-particle optics (14 atoms, 108 k-points, 1 k-point for the optics, 31 empty bands): 28 s on 4 vCPUs (Intel Xeon).", "Together these used 15 vCPU-minutes."]}}